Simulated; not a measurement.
{"formula": "FeHf4S8", "space_group": "C2/m", "property": "band gap", "method": {"name": "HSE06, without phonons or spin–orbit coupling", "program": "dft", "known_error": "In our tests HSE06 left no gap in two magnets that are measured to have one of about 1 eV or more."}, "notes": ["The calculation keeps the crystal's symmetry, so it could miss a gap that needs orbitals or charges to order, or atoms to pair.", "The remaining notes are on the crystal's structure and ground state.", "Without a U, r²SCAN can turn an insulating sulfide or selenide with moments into a metal, as r²SCAN did GaV₄S₈ in our tests, though most such metals had no gap in HSE06 either.", "r²SCAN can give a metal moments that are too large, or that the real one lacks, and can choose the wrong order.", "r²SCAN puts the magnetic metals Cr, Fe and Co too low in energy beside many of their compounds, so this crystal's energy above the hull may be too high."], "structure": {"cell": {"a": 11.751, "b": 7.212, "c": 8.59, "beta": 133.45}, "sites": [["Fe", "2a", 0, 0, 0], ["Hf", "4h", 0, 0.2444, 0.5], ["Hf", "4i", 0.2528, 0, 0.9962], ["S", "4i", 0.2092, 0, 0.6647], ["S", "4i", 0.2919, 0, 0.3289], ["S", "8j", 0.039, 0.246, 0.8329]], "relaxed_in": "r²SCAN", "starting_structure": "a calculated one from the Materials Project"}, "values": {"band_gap_eV": 0.0}, "ground_state": {"method": "r²SCAN", "program": "dft", "energy_above_hull_meV_per_atom": 58, "band_gap_eV": 0.0, "band_gap_with_spin_orbit_eV": 0.0, "magnetic_order": "antiferromagnetic"}, "run_times": {"this_property": ["HSE06 single point with band energies, 2 runs (26 atoms, 24 k-points, bands at 9 k-points, spin-polarised): 7.9 to 8.3 min each on 32 vCPUs (Intel Xeon).", "PBEsol+U single point, 2 runs (26 atoms, 6 k-points, spin-polarised): 22 to 58 s each on 4 vCPUs (Intel Xeon).", "PBEsol+U search for the lowest filling of the orbitals (26 atoms, 6 k-points, spin-polarised, light settings): 6.6 min on 4 vCPUs (Intel Xeon).", "Together these used 9.2 vCPU-hours."]}}